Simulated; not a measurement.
{"formula": "Cs6At2Br3", "space_group": "C2/m", "property": "electric field gradients and quadrupole couplings", "method": {"name": "r²SCAN+rVV10", "program": "dft", "known_error": "In our tests on 74 crystals, none a known magnet or with a U, 83 quadrupole couplings lay typically 10% from the measured ones, but small ones can be far off, and in four salts with nearly degenerate d orbitals Fe's Mössbauer splittings were mostly 1.6 to 3 times too large."}, "notes": ["The gradients are for atoms at rest. Vzz is the tensor's principal value of largest size. A coupling is the size of eQVzz/h, for the isotope's tabulated quadrupole moment Q (Stone, IAEA, INDC(NDS)-0833, 2021). A site's number counts its element's sites in the structure's order.", "Spin–orbit coupling is left out, which can move the gradients at and beside At. In our tests it moved some heavy elements' by next to nothing, and Bi's in Bi₂Se₃ by over half.", "We haven't compared a gradient at At with measurement, so the known error doesn't cover it.", "The gradients are those of the magnetic state, whose order, uneven filling of the orbitals or slight distortion can give a site a gradient or an asymmetry that the structure's symmetry forbids. Where it makes a site's atoms differ, the largest is given. An NQR line leaves out the hyperfine field of that order, which would split it.", "The remaining notes are on the crystal's structure and ground state.", "Nearly all the compounds of At from which the hull is built are copies of like elements' compounds, so a missing competing phase is likelier than usual.", "Spin–orbit coupling, left out unless a result names it, is strong in At. In our r²SCAN tests it raised four astatides' formation energies by 0.2 eV per At atom, lowered KAtF₄'s by as much, and narrowed the astatides' gaps by up to 0.9 eV."], "caution": "Some of these results are doubtful; see the notes after them.", "structure": {"cell": {"a": 9.168, "b": 15.867, "c": 9.176, "beta": 109.54}, "sites": [["Cs", "4i", 0.2655, 0, 0.2719], ["Cs", "8j", 0.2481, 0.1625, 0.7307], ["At", "4g", 0, 0.1658, 0], ["Br", "2c", 0, 0, 0.5], ["Br", "4h", 0, 0.3294, 0.5]], "relaxed_in": "r²SCAN+rVV10", "starting_structure": "a guess, made by putting other elements into another crystal's structure, with its cell estimated from like compounds, by learned potentials and a fit to DFT's volumes"}, "values": {"sites": {"Cs1": {"Vzz_1e21_V_per_m2": 3.06, "asymmetry": 0.39, "isotope": "133Cs", "quadrupole_coupling_size_MHz": 0.254, "highest_NQR_line_MHz": 0.054}, "Cs2": {"Vzz_1e21_V_per_m2": 2.96, "asymmetry": 0.31, "isotope": "133Cs", "quadrupole_coupling_size_MHz": 0.245, "highest_NQR_line_MHz": 0.052}, "At": {"Vzz_1e21_V_per_m2": 3.35, "asymmetry": 0.04}, "Br1": {"Vzz_1e21_V_per_m2": 1.3, "asymmetry": 0.72, "Vzz_axis": "at 71° to its shortest bond (to Cs)", "isotope": "79Br", "quadrupole_coupling_size_MHz": 9.73, "highest_NQR_line_MHz": 5.27}, "Br2": {"Vzz_1e21_V_per_m2": -1.05, "asymmetry": 0.62, "Vzz_axis": "at 47° to its shortest bond (to Cs)", "isotope": "79Br", "quadrupole_coupling_size_MHz": 7.83, "highest_NQR_line_MHz": 4.15}}}, "ground_state": {"method": "r²SCAN+rVV10", "program": "dft", "energy_above_hull_meV_per_atom": 62, "magnetic_order": "ferromagnetic", "kind_of_order_is_decided_in_this_method": false}, "notes_on_the_results": {"notes": ["By Löwdin's projections, Br1's p orbital along the axis of Vzz holds 1.82 electrons, and the two across it 1.82 each on average; Br2's p orbital along the axis of Vzz holds 1.83 electrons, and the two across it 1.82 each on average. These counts move charge from anions to cations, so they compare only between sites with like neighbours, and to about 0.03 electron. In our tests an imbalance of under 0.2 electron followed the gradient poorly.", "At Cs1, Cs2 and At, a coarser mesh of k-points may change the gradient by up to a quarter, or by 0.04 × 10²¹ V/m² where it is small.", "The remaining notes are on the crystal's structure and ground state.", "The magnetic order is undecided, since a rougher run with opposed spins, which are slight within the atomic spheres, ended near or below parallel spins and wasn't followed up. DFT often gives a metal weak moments that the real one lacks, so this one's may not be real.", "The ground state's bands, in r²SCAN+rVV10, touch or overlap only slightly, and that functional can close a real gap."]}, "run_times": {"this_property": ["r²SCAN+rVV10 single point with electric field gradients, 2 runs (11 atoms, spin-polarised): 94 s (160 k-points) and 2.1 min (288 k-points) on 16 vCPUs (Intel Xeon).", "r²SCAN+rVV10 single point (11 atoms, 160 k-points, spin-polarised): 2.4 min on 16 vCPUs (Intel Xeon).", "Together these used 97 vCPU-minutes."]}}